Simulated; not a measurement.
{"formula": "Fe6RhPd5", "space_group": "Immm", "property": "magnetocrystalline anisotropy and orbital moments", "method": {"name": "r²SCAN with spin–orbit coupling, in the projected form, by second variation, summed by tetrahedra, without the spins' canting", "program": "dft", "known_error": "On 20 ferromagnetic metals in our tests, given their measured structures and orders, it had the measured easy direction for 16 and the anisotropy constant within a factor of two for 10, but another order can reverse its sign. r²SCAN has no unique form for spins that can tilt. On 60 random magnets with small cells, in the DFT code but with smearing, older PAW data and coarser k-meshes, the spin–orbit part in its multicollinear form, which we trust less, differed from the projected form's by a median of 21%, and had the other sign for 6."}, "notes": ["The anisotropy field is 2K/M, the magnetic hardness is √(K/μ₀M²), and the bound on the energy product is for a coercivity as large as that field.", "The anisotropy is for 0 K, and includes the dipolar energy. We haven't tested the orbital moments against measurements.", "An element's sites are numbered as they come in the structure.", "The remaining notes are on the crystal's structure and ground state.", "r²SCAN puts the magnetic metals Cr, Fe and Co too low in energy beside many of their compounds, so one that has been made can seem unstable, most of all where that element is among its competing phases.", "r²SCAN can give a metal moments that are too large, or that the real one lacks, and can choose the wrong order."], "caution": "The crystal's structure or ground state is in some doubt; see the notes after the results.", "values": {"anisotropy_constant_MJ_per_m3": 0.81, "anisotropy_energy_meV_per_magnetic_atom": 0.14, "easy_axis": "b", "hard_axis": "c", "direction_is_clear_of_the_k_point_error": true, "anisotropy_field_T": 1.3, "magnetic_hardness_parameter": 0.66, "bound_on_the_energy_product_kJ_per_m3": 468, "spin_magnetisation_T": 1.53, "orbital_moments_μB": {"spins along b": {"Fe1": 0.066, "Fe2": 0.064, "Rh": 0.054, "Pd1": 0.032, "Pd2": 0.03, "Pd3": 0.033}, "spins along a": {"Fe1": 0.057, "Fe2": 0.059, "Rh": 0.051, "Pd1": 0.031, "Pd2": 0.034, "Pd3": 0.035}}}, "structure": {"cell": {"a": 3.869, "b": 7.316, "c": 11.575}, "sites": [["Fe", "4g", 0, 0.2443, 0], ["Fe", "8l", 0, 0.2531, 0.3353], ["Rh", "2b", 0, 0.5, 0.5], ["Pd", "2c", 0.5, 0.5, 0], ["Pd", "4i", 0, 0, 0.1702], ["Pd", "4j", 0.5, 0, 0.3354]], "relaxed_in": "r²SCAN", "starting_structure": "a calculated one from the Alexandria database"}, "ground_state": {"method": "r²SCAN", "program": "dft", "energy_above_hull_meV_per_atom": 37, "magnetic_order": "ferromagnetic"}, "notes_on_the_results": {"notes": ["Spin–orbit coupling is added to the collinear state by second variation. In r²SCAN the spin moments within atomic spheres are Fe1 3.28, Fe2 3.29, Rh 0.86, Pd1 0.36, Pd2 0.38, Pd3 0.38 μB. The magnetic atoms are taken to be those of Fe1 and Fe2.", "The easiest direction is b. Spins along a cost 0.138 meV per magnetic atom more, and along c, the hardest, 0.149. The barrier between the first two is K = 0.81 MJ/m³, to within about 0.04 from the k-points and how they are summed.", "In meV per magnetic atom, the energy along a less that along b is made of +0.178 from spin–orbit coupling in second variation with smearing, +0.000 from removing the smearing and −0.040 from the dipolar fields between the atoms (without a sample's shape). Half the change in each element's spin–orbit energy is Fe +0.018, Rh +0.076, Pd +0.074. That splits what two elements cause together equally between them, and would add up to the first part if second order were exact.", "Orbital moments are means over a site's atoms, projected on orthogonalised (Löwdin) atomic orbitals, in second variation, and positive where parallel to the atom's spin.", "The dipolar part is summed over the spin density of the run without spin–orbit coupling. It leaves out each atom's field on itself, taking an atom to be all the points that lie nearest to it. With touching spheres as the atoms, it would be −0.038 meV per magnetic atom, in place of −0.040.", "In its projected form, r²SCAN sees the spin density only along the direction that is being tested, so a tilt of the spins away from that direction has no exchange field. Symmetry lets the spins cant when they lie along some of these directions. The projected form leaves out the energy of that canting, which can exceed the whole anisotropy, and reverse its sign.", "The finest k-mesh has 10,125 points. The directions' energies are summed on it by tetrahedra, which have no smearing but converge more slowly with the k-mesh. The density, the spin and orbital moments and the elements' shares have a Gaussian smearing of 0.1 eV. The PAW data and the cutoff, of 561 eV, are the defaults of the DFT code.", "The remaining notes are on the crystal's structure and ground state.", "The ground state leaves out spin–orbit coupling, which is strong on Rh, and can change or remove the moments, and with them the order and any gap."]}, "run_times": {"this_property": ["r²SCAN single point (12 atoms, 375 k-points, spin-polarised): 59 s on 8 vCPUs (Intel Xeon).", "NumPy and SciPy, dipolar sum over the spin density: 8 s on 8 vCPUs (Intel Xeon).", "r²SCAN single point with force-theorem magnetic anisotropy, continued from the converged state, 2 runs (12 atoms, 375 k-points, spin-polarised): 10 min (3,000-point k-mesh for the non-self-consistent bands) and 22 min (10,125-point k-mesh for the non-self-consistent bands) on 8 vCPUs (Intel Xeon).", "Together these used 4.5 vCPU-hours."]}}